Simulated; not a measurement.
{"formula": "Nb2Ru3Zn2", "space_group": "C2/m", "property": "orbital make-up of the electronic states", "method": {"name": "r²SCAN, with Löwdin's projections of the states", "program": "our DFT code", "known_error": "In our tests on 61 crystals, our DFT code and VASP agreed within 0.05 eV on a centre and 1 point on a share nine times in ten, but another choice of orbitals often changes a share by 10 to 60% of itself, and typically moves a centre by 0.1 eV, or by 0.3 for an early metal's d and 0.7 for a metal's p."}, "notes": ["Our DFT code projects the states on free atoms' orbitals, made orthogonal by Löwdin's method, and our own script averages over energy, so counts and shares are approximate.", "A shell's centre is the mean energy of the middle 80% of its filled states, over all its element's atoms, and its marks are the means around their 10% and 90% points. Its count includes its share of the bonds, so a formally empty shell has one too.", "In our tests against measurement (in arXiv:1505.05245 and arXiv:2007.11150), r²SCAN put the d states of Zn and Cd 1.6 to 3.2 eV too high.", "Energies are from the Fermi level, and states are counted down to −12 eV, or −17 for Nb 4d and Zn 3d. A shell may have gaps between its marks, so its centre is a mean and needn't be a level. Weight in a distant band can pull a mark far out, and the centre too.", "Densities of states are of both spins, and are converged to about 5%, except beside narrow peaks and in dips. Those at the Fermi level are averaged over about 0.1 eV, so beside a steep edge they take in its tail.", "The rest of the states lies in shells that aren't named, such as most elements' outer s, or in no orbital, as between the atoms. Most metals' empty p shells aren't projected on, so their neighbours' counts and shares take in part of that weight."], "values": {"filled_shells": {"Nb 4d": {"electrons_per_atom": 4.2, "centre_eV": -3.08, "lower_mark_eV": -5.2, "upper_mark_eV": -1.0}, "Ru 4d": {"electrons_per_atom": 7.4, "centre_eV": -2.66, "lower_mark_eV": -4.7, "upper_mark_eV": -0.9}, "Zn 3d": {"electrons_per_atom": 9.9, "centre_eV": -7.33, "lower_mark_eV": -7.8, "upper_mark_eV": -6.8}}, "states_at_the_fermi_level_per_eV_per_atom": 0.49, "mean_states_per_eV_per_atom_in_ranges_from_the_fermi_level": {"−1.5 to 0 eV": 0.71, "−0.3 to 0 eV": 0.53, "0 to 0.3 eV": 0.49, "0 to 1.5 eV": 0.64}, "shares_at_the_fermi_level_percent": {"Ru 4d": 54, "Nb 4d": 23, "Zn 3d": 1, "the rest": 22}, "states_at_the_fermi_level_per_eV_per_atom_of_its_element": {"Nb 4d": 0.4, "Ru 4d": 0.61, "Zn 3d": 0.016}}, "structure": {"cell": {"a": 7.621, "b": 4.4, "c": 7.196, "beta": 118.38}, "sites": [["Nb", "4i", 0.2599, 0, 0.8379], ["Ru", "2a", 0, 0, 0], ["Ru", "4i", 0.4483, 0, 0.2563], ["Zn", "4i", 0.1806, 0, 0.4069]], "relaxed_in": "r²SCAN", "starting_structure": "a calculated one from the Alexandria database"}, "ground_state": {"method": "r²SCAN", "program": "our DFT code", "energy_above_hull_meV_per_atom": 80, "magnetic_order": "none"}, "notes_on_the_results": {"notes": ["Within 1.5 eV of the Fermi level the density of states, per eV and atom and averaged over about 0.1 eV, is highest (1.15) at the lower end of that range. Within 1.5 eV of the Fermi level it is lowest (0.23) at +0.55 eV."]}, "run_times": {"this_property": ["Our DFT code, r²SCAN single point with density of states (7 atoms, 10×10×10 k-mesh, 18×18×18 k-mesh for the density of states): 73 s on 16 vCPUs (Intel Xeon)."]}}